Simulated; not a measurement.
{"reaction": "BMe2I → BMeI + Me", "what": "Loss of Me from iododimethylborane as a radical, in the gas", "ligands": {"Me": "methyl"}, "about": "Each species is calculated as one uncharged molecule in vacuum, in its lowest form found, whatever its form in a real solid, liquid or vapour. Molecules are chosen to fill series, and some have never been made.", "series": ["Loss of Me from MMe2I as a radical, in the gas", "Loss of X from BIX2 as a radical, in the gas", "Loss of Me from BMe2Z as a radical, in the gas"], "method": {"program": "The DFT code, in Gaussian basis sets, with all electrons and scalar relativity (X2C).", "structures": "Shapes, conformers and spins were searched with the learned potential OrbMol-v2. The lowest few of each spin were then relaxed in PBE0-D3(BJ), which also gave the harmonic vibrations. That used x2c-TZVPPall on C and H, and the energies' basis on other atoms.", "energies": "Single points on those structures, each with a search for lower electronic states, in x2c-TZVPPall (quadruple zeta from K on) with added diffuse functions, and with no counterpoise correction. Open shells are unrestricted, and so is a singlet where that lowers it. Each species has the spin that is lowest in ωB97M-V, which is the main method. ωB97M(2) is a double hybrid.", "CCSD(T)": "On restricted Hartree–Fock orbitals, in x2c-TZVPPall, plus MP2's change on going to x2c-QZVPPall with added diffuse functions. Hf to Hg instead have cc-pwCVTZ-PP and cc-pwCVQZ-PP, with core potentials. The valence is correlated, with any shells just under it, and the rest is frozen. It isn't extrapolated to a complete basis.", "thermal_terms": "An ideal gas at 1 bar, of rigid rotors with PBE0-D3(BJ)'s unscaled harmonic vibrations. The entropy of modes under about 100 cm⁻¹ is damped by Grimme's formula. Only one conformer counts, so entropies and free energies of floppy molecules are rough. All the methods share these terms, and the spin–orbit shift.", "charges_and_bond_orders": "Intrinsic charges and spin populations come from the DFT code's own form of intrinsic atomic orbitals, and bond orders are Wiberg–Mayer indices in similar orbitals.", "spin_orbit_coupling": "Its shift is that of self-consistent two-component PBE0, in a triple-zeta basis with spin–orbit core potentials on heavy atoms. A light degenerate radical has its first-order lowering instead, and a free F, Cl or Br atom has its hydride's shift plus that lowering (an atom's from the DFT code's built-in PBE atom)."}, "check_against_measurements": "This reaction counts as unchecked, as the check had too few cases like it. On 36 measured main-group bond enthalpies (nearly all to H, halogens or alkyls, and none of them to Ga or In), ωB97M-V is off by a mean of 10 kJ/mol (3.1%), and passes the marks that were set beforehand.", "check_of_the_search": "Of 139 random reactions that were searched again, with 2.5 times the effort and other random starts, 0 of 263 species and 2 of 32 saddles came out over 4 kJ/mol lower. The largest fall in a barrier was 41 kJ/mol (13%). The reaction enthalpies moved by a mean of 0.1 kJ/mol (0.04%). That leaves out 1 whose repeat hadn't ended.", "products_less_reactants": {"enthalpy_at_298_K_kJ_per_mol": {"ωB97M-V": 443.4, "PBE0-D3(BJ)": 423.9, "r²SCAN-D4": 400.9, "ωB97M(2)": 440.4, "CCSD(T)": 429.1}, "agreement": "The 5 values agree on its sign. They span 42 kJ/mol, or 10% of ωB97M-V's.", "its_parts_kJ_per_mol": {"ωB97M-V electronic energy": 461.5, "spin–orbit shift": -0.3, "PBE0-D3(BJ) zero-point energy": -23.5, "heating to 298 K": 5.7}, "PBE0-D3(BJ)_entropy_at_298_K_J_per_mol_K": 165, "ωB97M-V_Gibbs_energy_at_1_bar_kJ_per_mol": {"298 K": 394, "500 K": 360, "700 K": 326}, "D3(BJ)_dispersion's_part_of_PBE0's_value_kJ_per_mol": 6.7}, "the_broken_bond_in_PBE0-D3(BJ)": {"ligand": "Me", "distances_Å": {"B–C": 1.554}, "bond_order": 1.06, "relaxed_force_constant_N_per_m": 382, "ligand's_intrinsic_charge_e": -0.1, "ligand's_Bader_charge_e": -0.65, "electronic_energy_to_part_the_unrelaxed_fragments_kJ_per_mol": 486, "their_relaxation_afterwards_kJ_per_mol": {"the rest": -7, "the ligand": -38}}, "ceilings_on_the_rate": {"method": "A rough ceiling, as no path was searched: the equilibrium constant, times the rate at which the two products would rejoin if every collision of hard spheres 5 Å across did so, and at most kT/h. A barrier to rejoining, a change of spin or the need to line up makes the real rate lower, perhaps by powers of ten. It's the forward rate alone, in the high-pressure limit, so a small molecule at a reactor's pressure can be far slower, and a surface far faster. The rates aren't checked against measurements, and an error of 10 kJ/mol changes one 8-fold at 300 °C. The methods share their entropies, whose error can be tenfold too, and isn't in the spread.", "200 °C": {"log10_of_the_rate_per_s": {"ωB97M-V": -30.2, "PBE0-D3(BJ)": -28.1, "r²SCAN-D4": -25.6, "ωB97M(2)": -29.9, "CCSD(T)": -28.7}, "spread_across_methods_in_powers_of_ten": 4.7, "in_ωB97M-V": {"set_by": "the products' parting", "ΔH_kJ_per_mol": 444, "log10_of_the_prefactor_of_exp(−ΔH/RT)_per_s": 18.8}}, "300 °C": {"log10_of_the_rate_per_s": {"ωB97M-V": -21.7, "PBE0-D3(BJ)": -19.9, "r²SCAN-D4": -17.8, "ωB97M(2)": -21.4, "CCSD(T)": -20.4}, "spread_across_methods_in_powers_of_ten": 3.9, "in_ωB97M-V": {"set_by": "the products' parting", "ΔH_kJ_per_mol": 444, "log10_of_the_prefactor_of_exp(−ΔH/RT)_per_s": 18.8}}, "400 °C": {"log10_of_the_rate_per_s": {"ωB97M-V": -15.7, "PBE0-D3(BJ)": -14.2, "r²SCAN-D4": -12.4, "ωB97M(2)": -15.5, "CCSD(T)": -14.6}, "spread_across_methods_in_powers_of_ten": 3.3, "in_ωB97M-V": {"set_by": "the products' parting", "ΔH_kJ_per_mol": 444, "log10_of_the_prefactor_of_exp(−ΔH/RT)_per_s": 18.7}}}, "species": [{"species": "BMe2I", "name": "iododimethylborane", "formula": "C2H6BI", "spin": "singlet", "starts_relaxed": {"by the learned potential": 16, "by DFT, until clearly higher": 1}, "in_PBE0-D3(BJ)": {"bonds_to_the_centre": [{"ligand": "Me", "count": 2, "distances_Å": {"B–C": 1.553}, "bond_order": 1.06, "relaxed_force_constant_N_per_m": 383, "ligand's_intrinsic_charge_e": -0.1}, {"ligand": "I", "count": 1, "distances_Å": {"B–I": 2.156}, "bond_order": 1.2, "relaxed_force_constant_N_per_m": 191, "ligand's_intrinsic_charge_e": -0.03}], "angles_degrees": {"C–B–C": [124], "C–B–I": [118]}, "centre's_charge_e": {"intrinsic": 0.22, "Bader": 1.71}, "dipole_moment_D": 1.95, "highest_filled_level_eV": -7.23, "orbital_gap_eV": 6.09, "zero_point_energy_kJ_per_mol": 202.5, "entropy_at_298_K_J_per_mol_K": 340, "strongest_harmonic_infrared_bands_[cm⁻¹,km/mol]": [[450, 29], [1054, 236], [1170, 26], [1318, 29], [1336, 123]], "atoms_Å": "B 0.000 0.000 0.000; C -0.842 -0.653 -1.130; H -1.517 -1.441 -0.799; H -0.219 -1.016 -1.952; H -1.472 0.143 -1.550; C 1.401 0.639 -0.207; H 1.558 0.966 -1.238; H 2.138 -0.154 -0.018; H 1.636 1.450 0.481; I -0.831 0.022 1.989"}}, {"species": "BMeI", "name": "iodo(methyl)boron", "formula": "CH3BI", "spin": "doublet", "⟨S²⟩_in_ωB97M-V": 0.753, "starts_relaxed": {"by the learned potential": 24, "by DFT, until clearly higher": 3}, "in_PBE0-D3(BJ)": {"bonds_to_the_centre": [{"ligand": "Me", "count": 1, "distances_Å": {"B–C": 1.54}, "bond_order": 1.11, "relaxed_force_constant_N_per_m": 388, "ligand's_intrinsic_charge_e": -0.09}, {"ligand": "I", "count": 1, "distances_Å": {"B–I": 2.102}, "bond_order": 1.41, "relaxed_force_constant_N_per_m": 219, "ligand's_intrinsic_charge_e": 0.09}], "angles_degrees": {"C–B–I": [127]}, "centre's_charge_e": {"intrinsic": 0.0, "Bader": 0.98}, "centre's_intrinsic_spin_population": 0.89, "dipole_moment_D": 1.43, "highest_filled_level_eV": -5.65, "orbital_gap_eV": 3.81, "zero_point_energy_kJ_per_mol": 100.8, "entropy_at_298_K_J_per_mol_K": 310, "strongest_harmonic_infrared_bands_[cm⁻¹,km/mol]": [[516, 32], [897, 20], [1064, 127], [1306, 57], [1440, 12]], "atoms_Å": "B 0.000 0.000 0.000; C 1.248 0.584 -0.688; H 2.068 -0.120 -0.485; H 1.145 0.643 -1.772; H 1.555 1.555 -0.290; I -0.598 0.266 1.997"}}, {"species": "Me", "name": "methyl radical", "formula": "CH3", "smiles": "[CH3]", "spin": "doublet", "⟨S²⟩_in_ωB97M-V": 0.753}], "run_times": ["search over shapes, conformers and spins, with the learned potential OrbMol-v2, 3 runs (4 to 10 atoms): 14 to 21 s each on 4 vCPUs (AMD EPYC, Intel Xeon).", "PBE0-D3(BJ) relaxations and vibrations, in the DFT code, 3 runs (4 to 10 atoms): 14 to 106 s each on 4 vCPUs (AMD EPYC, Intel Xeon).", "single points in four functionals, with PBE0's charges and bond orders, in the DFT code, 3 runs (4 to 10 atoms): 15 to 56 s each on 4 vCPUs (AMD EPYC).", "PBE0 single points without and with spin–orbit coupling, in the DFT code, 3 runs (4 to 10 atoms): 3 to 16 s each on 4 vCPUs (AMD EPYC).", "CCSD(T) in a triple-zeta basis, and MP2 in a quadruple-zeta one, in the DFT code (10 atoms): 28 s on 16 vCPUs (AMD EPYC).", "CCSD(T) in a triple-zeta basis, and MP2 in a quadruple-zeta one, in the DFT code (6 atoms): 39 s on 8 vCPUs (AMD EPYC).", "CCSD(T) in a triple-zeta basis, and MP2 in a quadruple-zeta one, in the DFT code (4 atoms): 4 s on 4 vCPUs (AMD EPYC).", "PBE0-D3(BJ) single points of the two unrelaxed fragments, in the DFT code (6 atoms): 5 s on 4 vCPUs (AMD EPYC)."]}